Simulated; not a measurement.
{"property": "binding of a point defect to a dislocation", "host": "AlN", "host_structure": "wurtzite", "dislocation": "threading screw (c-type) dislocation", "burgers_vector": "[0001], 4.98 Å long", "line": "[0001]", "form": "a bonding from a further search", "defect": "N vacancy", "series": ["Substitutes for N, and its vacancy, at the threading screw (c-type) dislocation in AlN, by defect", "N vacancy at the dislocations of AlN, by dislocation"], "definition": "The defect's energy in the perfect crystal less that at its best place found at the core, each over the same cell without it, so that a positive value means attraction. The defect is defined by the atoms added and removed, and may take any shape. The main value has the Fermi level at the middle of each method's own gap, and on each side the charge that HSE06 makes stable there, among those found. The cores' own bands keep their filling.", "cell": "A periodic cell of 672 atoms, 10.0 Å long along the line, has two straight dislocations of opposite sign. Each lies 19 Å from the nearest other, and the cell was strained to cancel its mean stress, except along the line. One dislocation takes the defect.", "method": "Plane-wave PAW DFT in our DFT code, at 0 K, with no vibrations or spin–orbit coupling. Every run has a cutoff of 330 eV (the middle of its fade, and below the program's default for many elements) and Gaussian smearing of 0.01 eV. r²SCAN relaxed the structures, at its own lattice. The values in HSE06 and a dielectric-dependent r²SCAN hybrid (23.6% exact exchange, which is 1/ε∞ in r²SCAN) are single points on those. Each supercell's energy follows our DFT code's search for lower electronic states, magnetic ones included. The reference is a perfect supercell of 672 atoms with the same length along the line. Forces are under 0.02 eV/Å, at the k-point (¼, ¼, ¼). Charged cells have Kumagai and Oba's correction, with r²SCAN's static permittivity (a mean of 8.2), and the two cells are aligned by the potential at the atoms farthest from the cores. A charge counts only where our own test finds its carriers bound to the defect, and not spread through the cell or along a core. A carrier that only a hybrid's own relaxation would trap is missed.", "search": "At the core the learned potential PET-MAD made 62 relaxations, from unlike sites and from random leaps. At each charge of the main search another learned potential relaxed 42 starts. In 224 more in all, a neighbour had filled the vacancy. DFT relaxed 36 structures: the lowest of those and some sites picked for their strain or bonding, and at other charges its own lowest and some with a bond opened. The perfect crystal was searched likewise, with 12 in DFT.", "known_errors": "This kind of calculation missed its small check against measurements. In Si, r²SCAN binds neutral O 44% and neutral B 90% more strongly than measured, and neutral Au 53% more weakly, though measurements average over sites. A weaker check of sites, mostly against images of nitride alloys, passed with 9 of 10: in eight cases in GaN, AlN and diamond (four from one experiment) r²SCAN puts the solute on the observed side of the core, as its size alone would, and in GaN it picks the dislocation that gathers more Al, but not the one that gathers more Mg. Binding energies in other hosts, and the charge levels, are unchecked. In 15 repeats, a cell with 1.8 times the atoms changed r²SCAN's binding by 0.025 eV (3%) on average, and by up to 0.08 eV (20%) for a charged dopant in GaAs. In 5, a longer line changed it by 0.016 eV (1%) on average. In 29 random cases, two searches from different seeds, one twice as wide and neither with exchanges of atoms, gave main values within 0.05 eV in 25. For a vacancy and an interstitial in SiC they differed by 0.6 and 0.7 eV (19 and 66%). In 6 cases the energy at some charge differed by over 0.1 eV, so the other charges and the levels are less sure. On 67 bindings in 14 semiconductors, r²SCAN in VASP differed by 0.024 eV (2%) on average, and at most by 0.18 eV (43%), for Cu in InP. That leaves out five in which VASP ended in another spin state, and those in which it gave no value. In 58 tests of r²SCAN, PBEsol and RPBE on small cells, these settings gave forces within 0.5% of those at 600 eV with the default cores.", "charge": {"at_the_core": 1, "in_the_perfect_crystal": 1}, "binding_energy_eV": {"r²SCAN": 3.65, "HSE06": 3.58, "dielectric-dependent r²SCAN hybrid": 3.71}, "agreement": "All find attraction. They span 0.13 eV, or 4% of their mean size.", "by_charge": {"+3": {"r²SCAN at the core": "2 N + 3 Al at 2.01–2.25 Å from the defect's middle, 0.0 μB, but not stable while the clean core is neutral, so the core itself may hold these carriers", "r²SCAN in the perfect crystal": "4 Al at 2.35–2.54 Å from the defect's middle, 0.0 μB"}, "+2": {"r²SCAN at the core": "3 Al + 2 N at 1.94–2.29 Å from the defect's middle, 1.0 μB, but not stable while the clean core is neutral, so the core itself may hold these carriers", "r²SCAN in the perfect crystal": "4 Al at 2.11–2.26 Å from the defect's middle, 1.0 μB"}, "+1": {"r²SCAN at the core": "3 Al + 1 N at 1.81–2.24 Å from the defect's middle, 0.0 μB", "r²SCAN in the perfect crystal": "4 Al at 1.94–1.97 Å from the defect's middle, 0.0 μB", "binding_eV": {"r²SCAN": 3.65, "HSE06": 3.58}}, "0": {"r²SCAN at the core": "3 Al at 1.68–1.91 Å from the defect's middle, 1.0 μB", "r²SCAN in the perfect crystal": "4 Al at 1.86–1.91 Å from the defect's middle, 1.0 μB", "binding_eV": {"r²SCAN": 4.55, "HSE06": 4.52}}, "−1": {"r²SCAN at the core": "1 N + 2 Al at 1.70–2.05 Å from the defect's middle, 0.0 μB", "r²SCAN in the perfect crystal": "4 Al at 1.77–1.89 Å from the defect's middle, 0.0 μB", "binding_eV": {"r²SCAN": 5.95, "HSE06": 5.93}}, "−2": {"r²SCAN at the core": "1 N + 2 Al at 1.71–2.00 Å from the defect's middle, 1.0 μB, but not stable while the clean core is neutral, so the core itself may hold these carriers", "r²SCAN in the perfect crystal": "4 Al at 1.66–1.86 Å from the defect's middle, 1.0 μB"}, "−3": {"r²SCAN at the core": "1 N + 2 Al at 1.69–1.97 Å from the defect's middle, 0.0 μB, but not stable while the clean core is neutral, so the core itself may hold these carriers", "r²SCAN in the perfect crystal": "4 Al at 1.43–1.87 Å from the defect's middle, 0.0 μB, and metastable, as freeing carriers to a band gains 0.52 eV"}}, "charge_levels": {"about": "Transitions between the charges that count, in eV above the perfect crystal's valence edge, so with no shallow, hydrogen-like ones. HSE06 has only the charges that r²SCAN makes stable in or near its gap, at the core or in the crystal. The core's are given only within the window in which the clean core stays neutral, as judged by the clean array's bands and by opening or forming a bond to trap two carriers, with like trials of one. Here it's narrowed by a deeper trap, which separate runs found by relaxing a guest's charged form without the guest.", "r²SCAN": {"crystal's_gap": 4.91, "in_the_perfect_crystal": {"+3/+2": 0.16, "+2/+1": 0.39, "+1/0": 3.6, "0/−1": 4.27, "−1/−2": 4.64}, "window": [1.14, 3.24], "at_the_core": {"+1/0": 2.7, "0/−1": 2.87}, "binding_eV_with_the_Fermi_level_at_the_window's_ends": [3.68, 4.55]}, "HSE06": {"crystal's_gap": 5.59, "in_the_perfect_crystal": {"+3/+2": 0.8, "+2/+1": 0.89, "+1/0": 4.23, "0/−1": 4.75, "−1/−2": 5.45}, "window": [1.78, 3.77], "at_the_core": {"+1/0": 3.3, "0/−1": 3.34}, "binding_eV_with_the_Fermi_level_at_the_window's_ends": [3.58, 4.49]}}, "by_place": {"about": "r²SCAN's binding at each unlike place that it relaxed, with the charge +1 there and in the perfect crystal.", "columns": ["x from the core's middle (Å)", "y", "the clean site's volume (% over the crystal's)", "nearest atoms", "binding (eV)"], "rows": [[-0.2, -1.0, 4.0, "3 Al + 1 N at 1.81–2.24 Å from the defect's middle", 3.65], [0.2, -1.4, 2.0, "3 Al at 1.69–2.03 Å from the defect's middle", 2.69], [1.8, -2.0, -4.7, "3 Al at 1.69–2.08 Å from the defect's middle", 2.63], [-1.4, -1.9, 24.5, "3 Al at 1.86–2.08 Å from the defect's middle", 2.23], [9.3, 9.9, 0.2, "4 Al at 1.94–1.98 Å from the defect's middle", 0.05, "between the dislocations"]]}, "structures_in_r²SCAN": {"about": "Of the main states. Atoms are given in Å from the middle of the defect, with z along the line, and at the core y normal to {1-100}. The crystal's nearest neighbours are 1.89 Å apart.", "clean_core": {"period_ang": 9.96, "in_9.96_ang_of_line": {"rings_of_3_4_5_or_7_atoms": {"4": 4}, "atoms_without_their_four_usual_neighbours": {"Al bonded to 3 N": 4, "N bonded to 3 Al": 4}}, "shortest_and_longest_bonds_ang": {"Al–N": [1.75, 2.12]}, "least_and_greatest_bond_angle_deg": [82, 162]}, "at_the_core": {"ang_from_the_core's_middle": 1.0, "clean_site's_Voronoi_volume_percent_over_the_crystal's": 4.0, "clean_site's_neighbours": {"Al": 3}, "electron's_potential_energy_at_the_clean_site_over_the_far_atoms'_eV": 0.22, "nearest_atoms": "3 Al + 1 N at 1.81–2.24 Å from the defect's middle", "ang_off_its_site": 0.0, "host_atoms_that_moved_over_0.3_bonds": 0, "moment_added_to_the_cell_muB": 0.0, "charge_correction_eV": 0.06, "atoms": ["Al -1.54 -0.79 0.54", "Al -0.06 -0.28 -1.85", "Al -0.20 1.80 -0.61", "N 1.66 -0.85 -1.24", "N 0.02 2.10 1.16", "N -1.21 -0.77 2.38", "Al 1.78 -0.93 2.06", "N -1.39 -2.62 0.30", "N -3.02 0.09 -0.36", "N -1.69 -1.08 -2.29", "Al 3.15 0.07 -0.20", "Al 1.67 -2.65 -0.84", "N 1.73 -2.52 1.07"]}, "in_the_perfect_crystal": {"nearest_atoms": "4 Al at 1.94–1.97 Å from the defect's middle", "ang_off_its_site": 0.0, "host_atoms_that_moved_over_0.3_bonds": 0, "moment_added_to_the_cell_muB": 0.0, "charge_correction_eV": 0.06, "atoms": ["Al 0.00 -1.84 0.61", "Al -1.60 0.92 0.61", "Al 1.60 0.92 0.61", "Al 0.00 0.00 -1.97", "N 1.55 0.90 -2.47", "N -1.55 0.90 -2.47", "N 0.00 -1.79 -2.47", "N -1.54 0.89 2.49", "N 0.00 -1.78 2.49", "N 1.54 0.89 2.49", "Al 0.00 0.00 3.09", "N -3.09 0.00 0.00", "N 1.54 2.68 0.00", "N -1.54 2.68 0.00", "N -1.55 -2.68 0.00", "N 3.10 0.00 0.00", "N 1.55 -2.68 0.00"]}}, "run_times": ["r²SCAN relaxation of the host alone in the dipole's cell, with a search for lower electronic states, in our DFT code (672 atoms): 553 s on 16 vCPUs (AMD EPYC).", "a search of a defect's sites and shapes, with the learned potential PET-MAD, 2 runs (672 atoms): 268 to 495 s each on 16 vCPUs (AMD EPYC).", "r²SCAN relaxation of the defect in the dipole's cell, with a search for lower electronic states, in our DFT code, 22 runs (671 atoms): 688 to 6,667 s each on 16 vCPUs (AMD EPYC, Intel Xeon).", "relaxations with a learned potential, and not DFT, 28 runs (671 atoms): 6 to 31 s each on one shared H100.", "r²SCAN relaxation of the defect in the dipole's cell, with a search for lower electronic states, in our DFT code, 14 runs (671 atoms): 23 to 77 s each on one H100.", "HSE06 single point of the defect in the dipole's cell, with a search for lower electronic states, in our DFT code, 7 runs (671 atoms): 39 to 47 s each on one H100.", "HSE06 single point of the host alone in the dipole's cell, with a search for lower electronic states, in our DFT code (672 atoms): 37 s on one H200.", "r²SCAN relaxation of carriers that the clean core traps, in the dipole's cell, with a search for lower electronic states, in our DFT code, 11 runs (672 atoms): 645 to 8,561 s each on 16 vCPUs (AMD EPYC, Intel Xeon).", "r²SCAN relaxation of the host after the guest has left, in the dipole's cell, with a search for lower electronic states, in our DFT code, 3 runs (672 atoms): 529 to 1,340 s each on 16 vCPUs (AMD EPYC, Intel Xeon).", "HSE06 single point of carriers that the clean core traps, in the dipole's cell, with a search for lower electronic states, in our DFT code, 4 runs (672 atoms): 1,423 to 1,816 s each on 32 vCPUs (AMD EPYC 9755, Intel Xeon).", "r²SCAN relaxation of the host after the guest has left, in the dipole's cell, with a search for lower electronic states, in our DFT code (672 atoms): 24 s on one H100.", "dielectric-dependent r²SCAN hybrid single point of the defect in the dipole's cell, with a search for lower electronic states, in our DFT code (671 atoms): 59 s on one H100.", "dielectric-dependent r²SCAN hybrid single point of the host alone in the dipole's cell, with a search for lower electronic states, in our DFT code (672 atoms): 53 s on one H200.", "r²SCAN relaxation of the host alone in the perfect supercell, with a search for lower electronic states, in our DFT code (672 atoms): 371 s on 16 vCPUs (AMD EPYC).", "r²SCAN relaxation of the defect in the perfect supercell, with a search for lower electronic states, in our DFT code, 8 runs (671 atoms): 491 to 3,410 s each on 16 vCPUs (AMD EPYC, Intel Xeon).", "r²SCAN relaxation of the defect in the perfect supercell, with a search for lower electronic states, in our DFT code, 4 runs (671 atoms): 27 to 50 s each on one H100.", "HSE06 single point of the defect in the perfect supercell, with a search for lower electronic states, in our DFT code, 7 runs (671 atoms): 38 to 46 s each on one H100.", "HSE06 single point of the host alone in the perfect supercell, with a search for lower electronic states, in our DFT code (672 atoms): 45 s on one H200.", "dielectric-dependent r²SCAN hybrid single point of the defect in the perfect supercell, with a search for lower electronic states, in our DFT code (671 atoms): 52 s on one H100.", "dielectric-dependent r²SCAN hybrid single point of the host alone in the perfect supercell, with a search for lower electronic states, in our DFT code (672 atoms): 54 s on one H200."]}